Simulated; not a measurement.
{"formula": "Re2O7", "space_group": "P2_12_12_1", "property": "an error bar on a formation energy", "method": {"name": "BEEF-vdW's ensemble, starting from the crystal as relaxed in r²SCAN+rVV10", "program": "VASP 6.6.1", "settings": {"compare": "elements"}, "run_in": "BEEF-vdW", "as_run": ["Energies in BEEF-vdW, by VASP. Each spread is one standard deviation over its ensemble of functionals, with the structures and densities held.", "The crystal was relaxed again in BEEF-vdW, without spin, as its ground state had no moments, and its volume grew by 17.9%."], "by_quantity": ["formation energy: BEEF-vdW, with its ensemble's spread"], "in_general": "The crystal, its elements and competing phases are relaxed in BEEF-vdW, which has an ensemble of variants (Wellendorff et al., 2012). All variants are GGAs with the same dispersion, so their spread misses shared errors. Of our 124 nonmagnetic compounds, 65% had a measured enthalpy within one spread. BEEF-vdW's formation enthalpies averaged 0.18 eV per atom too shallow for insulators, 0.12 for carbides, nitrides and borides, and about right for intermetallics. VASP gives the energies, their parts, forces and stresses, and ASE makes the ensemble's members from the parts. Our own scripts step the structures to their minima, take differences between phases, and work out the members' spread and shares."}, "notes": ["Energies in BEEF-vdW, by VASP. Each spread is one standard deviation over its ensemble of functionals, with the structures and densities held.", "It wasn't set against any competing phase."], "structure": {"cell": {"a": 5.391, "b": 12.309, "c": 15.021}, "sites": [["Re", "4a", 0.0758, 0.2341, 0.1339], ["Re", "4a", 0.0767, 0.4805, 0.8735], ["Re", "4a", 0.1671, 0.0282, 0.8564], ["Re", "4a", 0.1775, 0.7771, 0.1353], ["O", "4a", 0.018, 0.2563, 0.272], ["O", "4a", 0.0229, 0.5072, 0.738], ["O", "4a", 0.0259, 0.2133, 0.0242], ["O", "4a", 0.0173, 0.4479, 0.9809], ["O", "4a", 0.0471, 0.7296, 0.0404], ["O", "4a", 0.0315, 0.9854, 0.9518], ["O", "4a", 0.0597, 0.294, 0.6551], ["O", "4a", 0.0715, 0.0451, 0.3401], ["O", "4a", 0.2295, 0.0844, 0.6266], ["O", "4a", 0.2349, 0.8341, 0.3611], ["O", "4a", 0.2364, 0.409, 0.3825], ["O", "4a", 0.2124, 0.6214, 0.3415], ["O", "4a", 0.214, 0.8702, 0.6602], ["O", "4a", 0.2612, 0.3457, 0.1339]], "relaxed_in": "r²SCAN+rVV10", "starting_structure": "a measured one from the Crystallography Open Database"}, "values": {"formation_energy_in_BEEF-vdW_in_eV_per_atom": "-1.571 (relaxed again to a b axis 7% longer than its ground state's)", "spread_of_the_formation_energy_over_BEEF-vdW's_ensemble_in_eV_per_atom": "0.218 (relaxed again to a b axis 7% longer than its ground state's)"}, "notes_on_the_results": {"notes": ["The crystal was relaxed again in BEEF-vdW, without spin, as its ground state had no moments, and its volume grew by 17.9%.", "Formation energy: −1.571 eV per atom, with a spread of 0.218, from hcp Re (space group P6_3/mmc) and O₂ molecules.", "In BEEF-vdW the crystal relaxed again to a b axis 7% longer than its ground state's. So a difference from a value for the ground state's structure may be partly the structure's."], "on_the_method": {"uncertainty_of_the_calculation": {"formation energy": "0.22 eV per atom"}}}, "run_times": {"this_calculation": ["VASP, BEEF-vdW single point (72 atoms, 6 k-points, light settings): 31 min on 32 vCPUs (AMD EPYC).", "The learned potential PET-OMat, finite-difference Hessian to precondition DFT's relaxation, 3 runs (72 atoms): 21 to 24 s each on 4 vCPUs (Intel Xeon), summing to 67 s.", "VASP, BEEF-vdW relaxation, 3 runs (72 atoms): from 31 min (6 k-points, 3 steps) to 2.8 h (6 k-points, 15 steps) on 32 vCPUs, summing to 5.6 h.", "VASP, BEEF-vdW single point with its error ensemble (72 atoms, 20 k-points): 90 min on 32 vCPUs (Intel Xeon).", "VASP, BEEF-vdW single point with its error ensemble, 2 runs (2 atoms): 24 s (4,332 k-points) and 4.4 min (1 k-point, spin-polarised) on 16 vCPUs.", "Together these used 246 vCPU-hours."]}}